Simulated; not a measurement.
{"material": "amorphous Hf₄₂Y₂₆Zr₁₉Sc₁₃ oxide", "family": "amorphous high-κ oxides", "design": {"base": "Hf", "second": "Y", "second_percent": 26, "third": "Sc", "third_percent": 13, "fourth": "Zr", "fourth_percent": 19, "nitrogen": 0}, "nominal_atomic_percent": {"Hf": 14.97, "O": 64.35, "Sc": 4.63, "Y": 9.27, "Zr": 6.77}, "method": "One cell of this glass, which learned potentials quenched from the melt and DFT then relaxed. One cell's values scatter about the glass's. Springs kept the hot anions from pairing. So fast a quench leaves more disorder than a real glass has, and the composition may really crystallise or unmix. VASP then calculated the cells in r²SCAN+rVV10 at one k-point, without spin. A cell counts as relaxed if no force is over 0.15 eV/Å. A learned potential proposes how the ions follow a strain or a field, and directions in which it slides are pinned. That can leave one cell's modulus a fifth too high. The moduli are Voigt's averages, an upper bound. Neighbours are counted within 1.32 times the cation's usual distance to its three nearest anions, and their means are over the cations. The mean bond length averages each kind of bond's median. The formation energy is from the elements' crystals and molecules, whose runs had their own cutoff and k-meshes, with no correction. The electrons' responses are plain r²SCAN's. The spectrum is of independent electrons on a finer mesh, with the empty bands raised by HSE06's shift. Tauc's line is fitted where α is 30,000 to 200,000 per cm, and no gap is given where it ends well below the cells' lowest transitions. The index is at 633 nm, from ε∞ in a finite field, with that spectrum's dispersion.", "check_against_measurements": {"summary": "Against measurements on dense films and bulk glasses of oxides and oxynitrides, this method's mean error, and its root-mean-square error in a change, were: density 1% low and 5% (45 cases); Young's modulus 18% low and 21% (29 cases); index 1% high and 3% (34 cases); dielectric constant κ 3% low and 37% (76 cases); Tauc gap 13% low and 23% (31 cases, and 1 with no value). Over amorphous materials of all sorts, they were 1% high and 2% for 50 bond lengths, and 1% high and 13% for 53 coordination numbers. No formation energy or thermal conductivity was compared.", "properties": {"density": {"bar": "met", "least_change_taken_as_resolved": "12%"}, "Young's modulus": {"bar": "missed, with an error in a change of 21% (23% among films), against a bar of 11% and 64% for predicting no change", "least_change_taken_as_resolved": "26%"}, "refractive index": {"bar": "missed, with an error in a change of 4.1% among films, against a bar of 3.5% and 19% for predicting no change", "least_change_taken_as_resolved": "7%"}, "dielectric constant κ": {"bar": "missed, with an error in a change of 37% (45% among films), against a bar of 15% and 90% for predicting no change", "least_change_taken_as_resolved": "57%"}, "Tauc gap": {"bar": "missed, with an error in a change of 23%, against a bar of 9% and 39% for predicting no change", "least_change_taken_as_resolved": "26%"}, "mean bond length": {"bar": "missed, with an error in a change of 2.7% among films, against a bar of 2% and 22% for predicting no change", "least_change_taken_as_resolved": "4%"}, "mean coordination number": {"bar": "missed, with an error in a change of 13% (15% among films), against a bar of 10% and 69% for predicting no change", "least_change_taken_as_resolved": "17%"}}}, "atoms_in_the_cell": {"Hf": 15, "O": 65, "Sc": 4, "Y": 10, "Zr": 7}, "density_g_per_cm3": 7.272, "youngs_modulus_gpa": 153.997, "mean_coordination": 6.583, "mean_bond_length_angstrom": 2.178, "formation_energy_ev_per_atom": -3.779, "static_dielectric_constant": 21.941, "refractive_index": 2.121, "tauc_gap_ev": 5.278, "bulk_modulus_gpa": 131.068, "shear_modulus_gpa": 59.04, "electronic_dielectric_constant": 4.362, "hse06_gap_between_levels_at_gamma_ev": 4.961, "failures": [], "structure_from_the_learned_potential": {"cubic_cell_side_angstrom": 10.754, "positions_angstrom": {"Hf": [[3.28, 7.189, 5.678], [8.315, 10.293, 6.109], [9.125, 3.392, 5.777], [10.425, 3.705, 2.358], [4.543, 5.613, 8.861], [8.761, 6.575, 5.688], [3.191, 1.88, 8.676], [2.642, 4.281, 0.201], [4.484, 0.576, 0.517], [6.401, 10.239, 8.993], [8.436, 1.572, 0.618], [0.594, 6.958, 0.489], [0.556, 7.009, 3.956], [4.534, 0.117, 6.271], [6.402, 2.408, 7.911]], "O": [[2.43, 6.011, 4.069], [7.395, 5.802, 0.242], [7.534, 9.347, 10.393], [7.279, 8.028, 2.193], [9.821, 5.085, 6.957], [3.008, 4.064, 8.832], [7.094, 10.454, 4.502], [6.159, 4.103, 9.02], [9.329, 7.109, 8.852], [4.859, 6.586, 4.469], [1.915, 0.445, 4.532], [4.604, 6.377, 6.999], [9.915, 10.276, 4.771], [3.644, 3.862, 2.036], [9.443, 3.293, 8.964], [9.335, 7.346, 3.686], [4.934, 9.288, 7.823], [7.768, 9.196, 7.842], [2.717, 0.052, 10.063], [10.162, 10.095, 7.716], [2.819, 0.204, 7.389], [4.561, 5.392, 0.187], [9.506, 2.619, 4.031], [2.287, 8.342, 7.229], [5.739, 2.874, 3.249], [8.316, 3.47, 1.439], [4.272, 7.902, 2.113], [4.511, 2.254, 7.142], [1.934, 5.683, 6.616], [3.531, 2.403, 10.66], [0.585, 10.443, 2.243], [7.351, 6.031, 7.018], [1.38, 2.874, 3.491], [7.699, 1.26, 9.225], [0.996, 3.385, 0.782], [7.1, 3.294, 6.262], [8.939, 1.471, 6.607], [6.267, 1.643, 0.898], [0.017, 5.003, 4.227], [6.176, 6.952, 9.069], [10.245, 5.589, 1.601], [10.528, 7.589, 5.928], [6.451, 0.454, 6.97], [0.992, 7.956, 2.266], [0.959, 8.381, 9.683], [3.613, 3.727, 4.906], [5.104, 1.096, 9.25], [5.945, 5.418, 2.584], [1.862, 8.421, 4.666], [5.234, 10.368, 2.279], [8.093, 5.03, 4.527], [10.171, 1.801, 1.731], [2.245, 5.985, 1.234], [9.881, 0.341, 10.311], [2.998, 0.884, 1.925], [8.131, 0.319, 2.11], [1.07, 2.027, 8.913], [7.448, 8.156, 5.508], [4.327, 9.052, 5.307], [4.636, 0.973, 4.476], [3.448, 7.184, 9.465], [0.871, 5.485, 9.646], [0.525, 3.053, 6.426], [9.686, 8.159, 0.619], [4.905, 9.515, 10.366]], "Sc": [[6.234, 7.685, 7.145], [9.792, 1.267, 8.473], [7.845, 5.668, 9.035], [0.137, 1.036, 3.691]], "Y": [[6.028, 3.915, 0.981], [5.975, 7.696, 0.439], [1.057, 9.916, 6.138], [5.892, 8.553, 3.762], [8.159, 6.003, 2.284], [9.32, 9.239, 2.448], [5.875, 4.515, 4.794], [0.639, 6.994, 7.89], [1.106, 1.12, 0.497], [2.521, 9.624, 2.934]], "Zr": [[9.355, 9.009, 9.516], [3.431, 2.314, 3.447], [1.667, 4.239, 5.211], [3.117, 9.06, 8.993], [3.907, 5.986, 2.546], [6.425, 0.982, 3.105], [0.417, 3.944, 8.369]]}}, "structure_relaxed_by_dft": {"cubic_cell_side_angstrom": 10.74, "positions_angstrom": {"Hf": [[3.264, 7.174, 5.674], [8.305, 10.269, 6.107], [9.114, 3.406, 5.762], [10.404, 3.695, 2.355], [4.538, 5.598, 8.844], [8.769, 6.571, 5.678], [3.187, 1.876, 8.663], [2.645, 4.279, 0.208], [4.479, 0.572, 0.512], [6.391, 10.217, 8.985], [8.421, 1.566, 0.616], [0.6, 6.945, 0.487], [0.555, 7.002, 3.919], [4.529, 0.114, 6.272], [6.411, 2.389, 7.902]], "O": [[2.413, 5.993, 4.069], [7.384, 5.789, 0.234], [7.522, 9.345, 10.399], [7.265, 8.02, 2.192], [9.818, 5.093, 6.949], [2.987, 4.057, 8.815], [7.092, 10.444, 4.497], [6.147, 4.093, 9.004], [9.316, 7.093, 8.839], [4.853, 6.577, 4.465], [1.925, 0.46, 4.534], [4.605, 6.356, 6.981], [9.906, 10.266, 4.76], [3.644, 3.867, 2.038], [9.411, 3.304, 8.947], [9.318, 7.341, 3.684], [4.928, 9.277, 7.803], [7.759, 9.172, 7.846], [2.718, 0.063, 10.054], [10.136, 10.083, 7.694], [2.812, 0.189, 7.393], [4.553, 5.397, 0.182], [9.492, 2.606, 4.026], [2.287, 8.327, 7.204], [5.723, 2.864, 3.257], [8.307, 3.473, 1.44], [4.255, 7.891, 2.12], [4.511, 2.231, 7.13], [1.93, 5.67, 6.618], [3.529, 2.405, 10.643], [0.605, 10.447, 2.238], [7.347, 6.02, 7.0], [1.378, 2.881, 3.487], [7.69, 1.249, 9.216], [0.994, 3.388, 0.789], [7.091, 3.296, 6.258], [8.92, 1.476, 6.599], [6.256, 1.635, 0.897], [10.733, 4.998, 4.24], [6.161, 6.939, 9.049], [10.252, 5.595, 1.628], [10.535, 7.589, 5.915], [6.454, 0.444, 6.963], [1.0, 7.971, 2.246], [0.959, 8.387, 9.67], [3.61, 3.728, 4.911], [5.101, 1.096, 9.234], [5.947, 5.41, 2.581], [1.861, 8.407, 4.642], [5.213, 10.341, 2.266], [8.088, 5.021, 4.525], [10.149, 1.796, 1.721], [2.242, 5.977, 1.25], [9.864, 0.342, 10.295], [3.005, 0.908, 1.924], [8.122, 0.318, 2.112], [1.059, 2.025, 8.895], [7.453, 8.158, 5.509], [4.311, 9.038, 5.296], [4.63, 0.953, 4.469], [3.413, 7.158, 9.425], [0.862, 5.486, 9.646], [0.507, 3.05, 6.415], [9.67, 8.128, 0.62], [4.888, 9.491, 10.342]], "Sc": [[6.229, 7.67, 7.132], [9.784, 1.267, 8.457], [7.841, 5.643, 9.018], [0.136, 1.035, 3.684]], "Y": [[6.023, 3.912, 0.968], [5.959, 7.68, 0.439], [1.05, 9.895, 6.119], [5.88, 8.547, 3.758], [8.146, 5.996, 2.276], [9.304, 9.23, 2.442], [5.87, 4.512, 4.806], [0.642, 6.99, 7.882], [1.109, 1.121, 0.501], [2.548, 9.618, 2.932]], "Zr": [[9.343, 8.997, 9.509], [3.432, 2.31, 3.453], [1.66, 4.234, 5.199], [3.104, 9.054, 8.975], [3.907, 5.969, 2.555], [6.408, 0.973, 3.099], [0.42, 3.946, 8.361]]}}, "run_times": ["melt and quench on the learned potential PET-MAD-S 1.6 (with VASP's single points, to correct its pressure), 6 runs (98 to 101 atoms): 6,652 to 18,225 s each on 4 vCPUs (AMD EPYC, Intel Xeon).", "r²SCAN+rVV10 relaxation in VASP, 6 runs (98 to 101 atoms): 299 to 1,102 s each on 16 vCPUs (AMD EPYC, Intel Xeon).", "r²SCAN response to a field in VASP, 4 runs (98 to 101 atoms): 926 to 2,684 s each on 16 vCPUs (AMD EPYC).", "r²SCAN+rVV10 force constants in VASP, 4 runs (98 to 101 atoms): 387 to 1,314 s each on 16 vCPUs (AMD EPYC).", "r²SCAN+rVV10 elastic constants in VASP, with no result: 1,843 s on 16 vCPUs (AMD EPYC).", "HSE06 levels in VASP, 4 runs (98 to 101 atoms): 183 to 433 s each on 16 vCPUs (AMD EPYC, Intel Xeon).", "r²SCAN optical spectrum in VASP, 4 runs (98 to 101 atoms): 534 to 1,201 s each on 16 vCPUs (AMD EPYC, Intel Xeon).", "r²SCAN+rVV10 elastic constants in VASP, 5 runs (98 to 101 atoms): 869 to 1,705 s each on 16 vCPUs (AMD EPYC, Intel Xeon)."]}